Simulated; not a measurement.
{"formula": "Hf4Zr3In", "space_group": "Immm", "property": "optical response and colour of a metal", "method": {"name": "r²SCAN", "program": "dft", "known_error": "In our tests on 21 metals, its reflectance near 633 nm missed the measured one by 4 percentage points in the median, but by 19 to 28 in copper, TiN and AuAl₂, and in an earlier test by 38 in VN."}, "notes": ["The spectrum is that of independent particles, without local fields or spin–orbit coupling. The free electrons' damping isn't calculated, but taken as 0.1 eV. The transitions between bands are smeared by 0.1 eV, and their lifetimes, which would smooth peaks and dips, are left out.", "A reflectance is a flat surface's at normal incidence, and the colour is that of its mirror reflection in daylight. They and ε are means over polarisations. The film is free-standing and has that mean ε, and the sunlight is AM1.5G. The sphere is far smaller than the wavelength, and a value for a range is a mean over photon energy.", "The lowest plasmon is taken as the first energy at which ε₁ rises through zero with an ε₂ under 2, or under 5 if that zero is sharp. The strongest peak of energy loss can lie far higher. Over 8 eV ε₁ often grazes zero, so the plasmon can be many eV wide, and another zero could have counted. Its energy hasn't been tested against measurement."], "structure": {"cell": {"a": 4.426, "b": 4.447, "c": 18.28}, "sites": [["Hf", "4i", 0, 0, 0.2509], ["Hf", "4j", 0.5, 0, 0.1276], ["Zr", "2a", 0, 0, 0], ["Zr", "4j", 0.5, 0, 0.3732], ["In", "2c", 0.5, 0.5, 0]], "relaxed_in": "r²SCAN", "starting_structure": "a calculated one from the Alexandria database"}, "values": {"unscreened_plasma_energy_of_free_electrons_eV": 3.01, "least_unscreened_plasma_energy_over_polarisations_eV": 2.65, "polarisation_of_plasmon_and_onset": "along b", "lowest_plasmon_eV": 16.55, "interband_onset_eV": null, "reflectance_percent": {"450 nm": 49, "550 nm": 60, "633 nm": 59, "650 nm": 59}, "permittivity_at_633_nm": {"ε1": -3.4, "ε2": 24}, "interband_ε2": {"0.5 eV": 84, "0.75 eV": 49, "1 eV": 43, "1.25 eV": 39, "1.5 eV": 30, "2 eV": 23, "3 eV": 13, "5 eV": 7.0}, "plasmonic_quality_−ε1/ε2_at_633_nm": 0.15, "colour_CIELAB": {"L*": 81, "a*": -3, "b*": 9, "C*": 9}, "sunlight_absorbed_by_an_opaque_piece_percent": 39, "daylight_through_a_10_nm_film_percent": 21, "width_of_hyperbolic_range_eV": 0.0, "absorption_of_a_small_sphere_in_water_um2_per_um3": {"400 to 700 nm": 16, "700 to 1350 nm": 4.3}, "mean_interband_ε2_from_800_to_2500_nm": 45}, "ground_state": {"method": "r²SCAN", "program": "dft", "energy_above_hull_meV_per_atom": 48, "magnetic_order": "none"}, "notes_on_the_results": {"notes": ["The free electrons' plasma energy is 3.01 eV (3.2 along a, 3.2 along b and 2.7 along c). The plasmon is given for light polarised along b, where the crystal conducts best. With the transitions between bands, the lowest plasmon lies at 16.55 eV, where that polarisation's ε₁ rises through zero and ε₂, with the free electrons' part, is 0.43.", "For light polarised along b, the ε₂ of the transitions between bands is already over 1 at 0.3 eV, the lowest energy that is looked at, so no onset is given. A clear window, in which it stays under 1 just above the plasmon, is looked for only where the plasmon lies under 5 eV.", "At 633 nm, depending on the polarisation, it reflects 58% along a, 58% along b and 63% along c, a contrast of 5 points.", "The absorption of a small sphere of it in water has no strong, clear peak between 0.5 and 5 eV, but rises to 73 μm² per μm³ by 5 eV. The sphere's plasmon needs ε₁ near −3.5 and a small ε₂.", "From 0.86 eV to 1.23 eV, ε₁ is negative for one polarisation and positive for another, and that is the widest of several such stretches. But to count as hyperbolic it has to be larger in size than ε₂ in both, and no such range is 0.05 eV wide. Within that stretch it comes nearest at 0.96 eV, where ε is 2.6 + 43i along a, −3.0 + 44i along b and −0.78 + 46i along c."]}, "run_times": {"this_property": ["r²SCAN single point with independent-particle optics (8 atoms, 392 k-points, 196-point k-mesh for the optics, 164 bands, k·p interpolation between the k-points): 1.9 min on 4 vCPUs (AMD EPYC)."]}}